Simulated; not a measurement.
{"title": "Electromigration: the electrons' wind on dissolved Ti as it jumps into a vacancy of Rh", "method": "Plane-wave PAW DFT, at 570 eV with a Fermi–Dirac smearing of 0.1 eV and no spin–orbit coupling, in a cell of 64 sites at the cold lattice. r²SCAN relaxed this named jump's ends, from shaken starts, and its path, by a nudged elastic band of five images, and searched its start and top for lower electronic states. Other routes through the crystal weren't searched here. On a spline through that band, and with no further relaxation, 9 images (half of them by symmetry) gave self-consistent Hamiltonians on 5×5×5 k-points, which the program projected on s, p and d orbitals on 2×2×2. The highest energy is that of a parabola through the top three. The wind is from our own script, and not from that program. It sets each Hamiltonian into the infinite crystal, solves for the scattered waves at the Fermi level (broadened by 0.06 eV) to all orders, fills them as a current would with one relaxation time for all, and sums their work on the atom and its yielding neighbours. Between images it interpolates the Hamiltonians by a cubic, and takes more points of that wherever the force peaks. PBEsol, RPBE and LAK take the same path, scaled to each one's own volume of the crystal, and start from the same spin state. This is a jump in the bulk, whereas atoms in a thin line mostly move along its boundaries and faces. LAK's energies aren't given.", "our tests": "From cells of 64 sites to ones of 108 or 125, r²SCAN's K changed by 1 to 11% for the own atoms of Al, Cu and Mo, by 9 µΩ·cm (over half of a value near zero) for Rh's, and by 40% for Ni in NiAl. From about 100 sites to twice as many, it changed by 7% for that jump and by 4% for one of Al in CuAl2. Twice as many images changed it by 2% or less for Mn in Cu and Nb in Al3Nb, by 3 and 12 µΩ·cm (17% and nearly all, of values near zero) for Ir in IrAl and Rh in RhSi, and by 6 to 48% for Co in Cu, Rh, Ir, W and Co2Si, whose electronic state seems to switch on the way. A band of 11 images changed it by at most 5% in five crooked jumps, and twice the broadening raised Mo's by 11%. On unrelaxed jumps in PBEsol, a rough second route through the program's own linear response gave the force at the top within about 15% in Cu and Al and 35% in Mo. The single relaxation time is untested, and matters most where electrons and holes nearly cancel.", "lab check": "This method missed its lab check. Against 14 firmly measured effective charges times resistivities, nearly all in noble or simple metals, the main method had the wrong sign in 1 (sodium, whose cold cell distorted), and erred by a factor of 1.7 on average, with a wrong sign counted as tenfold. Against 14 less certain ones it had the wrong sign in 4, and the factor was 3.3. In transition metals its sign was wrong in 3 of 4. Most measurements include the direct force, and laboratories differ severalfold. We found none for Ru, Mo, Rh, Ir, W or a compound.", "host": {"formula": "Rh", "structure": "fcc", "space group": "Fm-3m (225)", "a, b and c in r²SCAN, Å": [3.802, 3.802, 3.802]}, "jump": {"sites": "from the Rh site to another", "length, Å": 2.69, "in units of a, b and c": [0.0, 0.5, 0.5]}, "result": {"about": "K is the current's work over the whole jump, divided by the jump's length, the charge e and the current density. It's negative where the atom is pushed along the electrons' flow, towards the anode, and K over the metal's resistivity is the wind's part of this jump's effective charge Z*. The field's direct force isn't in it. An element's measured Z* combines all the jumps that carry it through the crystal, and a solute's also has the flow of vacancies around it.", "the wind's coefficient K, in µΩ·cm, for a current along the jump": {"r²SCAN": 74, "PBEsol": 78, "RPBE": 79, "LAK": 69}, "K with the Fermi level 0.05 eV lower and higher, in r²SCAN": [76, 73], "direction": "As calculated, with the current along the jump, the wind pushes it against the electrons' flow in each method, and their range is 13% of their mean. K's real sign may be the opposite, since this method often had the wrong sign against the few, uncertain measurements in transition metals.", "the size of its mean force at 10 MA/cm², in r²SCAN, eV/µm": 0.074, "the highest energy over the start, with no current, eV": {"r²SCAN": 1.13, "PBEsol": 1.15, "RPBE": 1.03}, "rates": {"about": "The common logarithm of (kT/h) exp(−E/kT), per second, for this jump once the vacancy is there, with the highest energy as E. The prefactor is assumed, so it may be a power of ten or two off. In our tests, larger cells changed such barriers by up to 7%, or by up to about 2.5 powers of ten at 105 °C.", "105 °C": {"r²SCAN": -2.2, "PBEsol": -2.4, "RPBE": -0.8}, "400 °C": {"r²SCAN": 4.7, "PBEsol": 4.5, "RPBE": 5.4}}}, "along the path, in r²SCAN": {"the atom's progress along the jump at each image, Å": [0.07, 0.37, 0.69, 1.02, 1.34, 1.67, 2.0, 2.31, 2.62], "energy at each image, eV": [0.0, 0.16, 0.54, 0.94, 1.13, 0.94, 0.54, 0.16, 0.0], "K in each stretch between images, µΩ·cm": [177, 90, 21, 34, 34, 21, 90, 177], "its nearest atoms in r²SCAN, Å": {"at the start": ["4 Rh at 2.64", "2 Rh at 2.66", "2 Rh at 2.70", "2 Rh at 2.71", "1 Rh at 2.73"], "at the top": ["4 Rh at 2.43"]}, "the whole defect's resistivity, µΩ·cm per at.%": {"by our script, with Ziman's formula, along the jump": {"at the start": 4.58, "at the middle image": 4.97}, "at the start, as a mean over directions": {"by that formula": 5.16, "by the program's own solver, in r²SCAN": 5.2}}}, "series": ["The electrons' wind on dissolved Ti in conductors for wiring", "The electrons' wind on atoms that jump 2.69 Å into a vacancy of Rh"], "structures, in r²SCAN": {"crystal": {"primitive vectors, Å": [[0.0, 1.9011, 1.9011], [1.9011, 0.0, 1.9011], [1.9011, 1.9011, 0.0]], "atoms, Å": ["Rh 0 0 0"], "supercell, in primitive vectors": [[4, 0, 0], [0, 4, 0], [0, 0, 4]]}, "the jump's two sites, Å": [[0.0, 0.0, 0.0], [0.0, 1.9011, 1.9011]], "the atom and its nearest at the start, from its first site": ["Ti 0 0.051 0.051", "Rh 1.896 1.891 0.018", "Rh 1.896 0.018 1.89", "Rh -1.896 0.019 1.891", "Rh -1.896 1.892 0.018", "Rh 0 -1.871 1.895", "Rh 0 1.895 -1.871", "Rh -1.887 0.002 -1.885", "Rh -1.888 -1.885 0.002", "Rh 1.888 0.002 -1.885", "Rh 1.888 -1.886 0.002", "Rh 0 -1.88 -1.879", "Rh 0 0.018 3.773", "Rh 0 3.773 0.018", "Rh -3.794 0.001 0", "Rh 3.795 0 0", "Rh 0 -3.79 0", "Rh 0 -0.001 -3.79"], "the atom and its nearest at the top, from its first site": ["Ti 0 0.95 0.951", "Rh 2.01 1.912 -0.011", "Rh 2.01 -0.011 1.911", "Rh -2.01 -0.01 1.912", "Rh -2.01 1.912 -0.01", "Rh -0.001 -1.844 1.865", "Rh 0 1.865 -1.843", "Rh 0 0.036 3.744", "Rh 0.001 3.745 0.036", "Rh -1.883 -0.003 -1.865", "Rh 1.883 1.904 3.766", "Rh -1.884 -1.865 -0.003", "Rh 1.884 3.767 1.904", "Rh -1.884 1.904 3.767", "Rh 1.884 -0.003 -1.866", "Rh -1.884 3.767 1.904", "Rh 1.884 -1.866 -0.003", "Rh 0 3.781 3.78", "Rh 0 -1.879 -1.879"]}, "run_times": ["r²SCAN relaxation of the perfect crystal (1 atoms): 4 s on 8 vCPUs (AMD EPYC).", "r²SCAN relaxations and nudged elastic band in the DFT code (63 atoms): 2,998 s on 16 vCPUs (AMD EPYC).", "r²SCAN single points along a jump, with their models in local orbitals, in the DFT code (63 atoms): 1,044 s on 16 vCPUs (Intel Xeon 6975P-C).", "PBEsol stresses of the perfect crystal, for its volume, in the DFT code (1 atoms): 6 s on 8 vCPUs (AMD EPYC).", "PBEsol single points along a jump, with their models in local orbitals, in the DFT code (63 atoms): 3,873 s on 16 vCPUs (Intel Xeon).", "RPBE stresses of the perfect crystal, for its volume, in the DFT code (1 atoms): 6 s on 8 vCPUs (AMD EPYC).", "RPBE single points along a jump, with their models in local orbitals, in the DFT code (63 atoms): 649 s on 16 vCPUs (AMD EPYC).", "LAK stresses of the perfect crystal, for its volume, in the DFT code (1 atoms): 7 s on 8 vCPUs (AMD EPYC).", "LAK single points along a jump, with their models in local orbitals, in the DFT code (63 atoms): 4,351 s on 16 vCPUs (Intel Xeon).", "r²SCAN residual resistivity in the DFT code (63 atoms): 177 s on 16 vCPUs (AMD EPYC)."]}